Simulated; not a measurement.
{"material": "Ia-3 AgSbF₆(100) on Pa-3 MgSe₂(100)", "family": "junctions of semiconductors and insulators", "design": {"substrate": "MgSe2", "film": "AgSbF6", "fit": 1}, "method": "One abrupt interface between two stoichiometric slabs in vacuum, at 0 K, with the film strained to the substrate. Indices are on the axes of each space group's standard setting. Each crystal was relaxed beforehand in r²SCAN+rVV10 in VASP. The learned potential PET-MAD ranked its faces and endings, and with D3 chose the arrangement, and but for magnetic metals and some other magnets set the film's thinning and inner displacements and each slab's far face, which DFT holds as they are. r²SCAN+rVV10 in our DFT code (PAW, 480 eV, dipole correction) relaxed up to 6 Å on each side of the interface, and the same atoms of each slab alone, for up to three pairs of endings. The values are those of the pair with the highest work of separation less the cost of its two cuts, which is the potential's less what the bare slabs gain in DFT. Band edges are those of the unstrained bulk crystals in HSE06, plus any spin–orbit shift from r²SCAN in VASP, lined up by the atoms' potentials in each slab's middle, and followed to the interface along any field there.", "check_against_measurements": {"summary": "The valence offsets were compared with published measurements on 103 pairs, whatever face was measured, and the conduction offsets on 40, many of them derived from measured gaps. They were 0.91 and 0.93 eV off (root mean square). Half of the valence offsets were within 0.38 eV, but 19 missed by over 1 eV, and the worst by 3.9 eV. Sorted afterwards, those with a face that is said to be made neutral by a partly filled plane, or with a warning of a field, did no better than predicting no change, and those with a gap of over 6 eV were about 1.2 eV off. The work and the dipole are unchecked. About a fifth of the library was added after this comparison: most of its magnets, ordered alloys and semimetals, every crystal of over 24 atoms, and those with Pr, Nd or a noble gas.", "properties": {"valence offset": {"bar": "missed, with a mean error in a change of 0.92 eV, against a bar of 0.35 and 1.76 for predicting no change", "least_change_taken_as_resolved": "0.95 eV"}, "conduction offset": {"bar": "missed, with a mean error in a change of 0.70 eV, against a bar of 0.35 and 1.42 for predicting no change", "least_change_taken_as_resolved": "0.95 eV"}}}, "warnings": ["Only those faces of AgSbF₆ that have small cells were tried, so it may have one of lower energy.", "Nothing tests how far the two crystals would react in time, or whether this interface could be grown. Other faces, endings or oxygen contents can give very different values."], "caution": "Some of these results are doubtful; see the notes after them.", "substrate": {"formula": "MgSe2", "space_group": "Pa-3", "lattice_lengths_A": [6.441, 6.441, 6.441], "face": "(100)", "cells_in_the_ending": 1, "outer_planes_before_relaxing": "Se₂, Mg₂ at 0.7 Å, Se₂ at 1.4 Å", "on_the_relaxed_bare_face": "each element's outermost atom lies at a depth of 0.0 Å for Se and 0.9 Å for Mg", "hse06_gap_eV": 2.67, "r2scan_rvv10_gap_without_spin_orbit_coupling_eV": 2.09, "spin_orbit_coupling_included": true, "bare_ionisation_energy_eV": 5.95, "bare_electron_affinity_eV": 3.29}, "film": {"formula": "AgSbF6", "space_group": "Ia-3", "lattice_lengths_A": [9.587, 9.587, 9.587], "face": "(100)", "cells_in_the_ending": 1, "outer_planes_before_relaxing": "Ag₂, F₄ at 1.0 Å, F₄ at 1.3 Å, F₄ at 1.8 Å (the cut goes through a plane of Ag₄, and leaves it partly filled, with Ag₂)", "on_the_relaxed_bare_face": "each element's outermost atom lies at a depth of 0.0 Å for Ag, 0.3 Å for F and 1.9 Å for Sb", "note": "The lattice lengths are the unstrained crystal's, and the bare levels the strained film's.", "hse06_gap_eV": 3.34, "r2scan_rvv10_gap_without_spin_orbit_coupling_eV": 2.0, "spin_orbit_coupling_included": true, "bare_ionisation_energy_eV": 7.5, "bare_electron_affinity_eV": 4.17}, "fit": "1 cell of AgSbF₆(100) on 2 of MgSe₂(100), with [010] along [011], in 83.0 Å² and 200 atoms; the film is strained by −5.0% and −5.0% in the plane and +5.6% along its normal", "values": {"valence_offset_eV": -1.98, "conduction_offset_eV": -1.31, "work_of_separation_J_per_m2": 0.61, "shortest_distance_across_A": 2.02, "interface_dipole_eV": -0.43, "alignment": "staggered (type II), with the lower conduction edge in AgSbF₆ and the higher valence edge in MgSe₂"}, "standard_errors": {}, "definitions": {"valence_offset_eV": "The film's valence edge less the substrate's.", "conduction_offset_eV": "The film's conduction edge less the substrate's.", "work_of_separation_J_per_m2": "The energy to part the interface into two relaxed slabs, with the film still strained.", "shortest_distance_across_A": "The shortest distance between an atom of the substrate and one of the film.", "interface_dipole_eV": "How far joining raises the film's levels against the substrate's, from where a common vacuum level puts them."}, "search": ["the learned potential PET-MAD, with D3's dispersion, relaxed 32 placings, and has a work of separation of 0.71 J/m² for this one", "MgSe₂ ends, before relaxing and in one cell of its face, in Se₂, Mg₂ at 0.7 Å, Se₂ at 1.4 Å", "AgSbF₆ ends, before relaxing and in one cell of its face, in Ag₂, F₄ at 1.0 Å, F₄ at 1.3 Å, F₄ at 1.8 Å (the cut goes through a plane of Ag₄, and leaves it partly filled, with Ag₂)"], "other_endings": [], "bonding": "shortest distance across 2.02 Å (F–Mg, the film's atom first); contacts within 1.17 times their covalent radii and 0.7 Å of both atoms' shortest: F–Mg 1.2 per nm² at 2.02 Å, Ag–Se 2.4 per nm² at 2.49 Å, Ag–Mg 2.4 per nm² at 3.02–3.14 Å", "structure": {"cell_A": [[6.441, 6.441, 0.0], [-6.441, 6.441, 0.0], [0.0, 0.0, 51.84]], "symbols": "Se Se Mg Mg Se Se Se Se Mg Mg Se Se Se Se Mg Mg Se Se Se Se Mg Mg Se Se Se Se Mg Mg Se Se Se Se Mg Mg Se Se Se Se Mg Mg Se Se Se Se Mg Mg Se Se Se Se Mg Mg Se Se Se Se Mg Mg Se Se Se Se Mg Mg Se Se Se Se Mg Mg Se Se Ag Ag F F F F F F F F F F F F Sb Sb Sb Sb F F F F F F F F F F F F Ag Ag Ag Ag F F F F F F F F F F F F Sb Sb Sb Sb F F F F F F F F F F F F Ag Ag Ag Ag F F F F F F F F F F F F Sb Sb Sb Sb F F F F F F F F F F F F Ag Ag Ag Ag F F F F F F F F F F F F Sb Sb Sb Sb F F F F F F F F F F F F Ag Ag", "substrate_atoms": 72, "positions_from_the_learned_potential_A": [[3.93, 4.03, 6.68], [-0.71, 7.25, 6.68], [-0.12, 3.25, 7.61], [-3.1, 6.47, 7.61], [2.53, 2.61, 8.0], [0.69, 5.83, 8.0], [3.93, 5.73, 10.04], [-0.71, 8.95, 10.03], [-6.41, 6.42, 10.63], [3.18, 3.2, 10.63], [-3.91, 7.13, 11.35], [0.69, 3.91, 11.35], [3.91, 3.91, 13.2], [-0.69, 7.13, 13.2], [0.0, 3.22, 13.89], [-3.22, 6.44, 13.89], [2.53, 2.53, 14.57], [0.69, 5.76, 14.57], [3.91, 5.76, 16.42], [-0.69, 8.98, 16.42], [0.0, 0.0, 17.11], [3.22, 3.22, 17.11], [-3.91, 7.13, 17.8], [0.69, 3.91, 17.8], [3.92, 3.93, 19.6], [-0.67, 7.11, 19.64], [0.0, 3.27, 20.35], [-3.16, 6.4, 20.35], [-3.88, 8.95, 20.93], [0.67, 5.77, 21.09], [3.83, 5.8, 22.84], [-0.72, 8.94, 23.03], [6.33, 6.51, 23.18], [3.12, 3.3, 23.35], [-4.09, 7.24, 23.88], [0.75, 3.85, 24.37], [-2.51, 4.03, 6.68], [-0.71, 0.81, 6.68], [-0.12, 9.69, 7.61], [3.34, 6.47, 7.61], [2.53, 9.05, 8.0], [-5.75, 5.83, 8.0], [-2.51, 5.73, 10.04], [-0.71, 2.51, 10.03], [0.03, 6.42, 10.63], [3.18, 9.64, 10.63], [2.53, 7.13, 11.35], [0.69, 10.35, 11.35], [-2.53, 3.91, 13.2], [-0.69, 0.69, 13.2], [-0.0, 9.66, 13.89], [3.22, 6.44, 13.89], [2.53, 8.98, 14.57], [-5.76, 5.76, 14.57], [-2.53, 5.76, 16.42], [-0.69, 2.53, 16.42], [0.0, 6.44, 17.11], [-3.22, 3.22, 17.11], [2.53, 7.13, 17.8], [0.69, 10.35, 17.8], [-2.55, 3.88, 19.63], [-0.71, 0.73, 19.57], [-0.02, 9.59, 20.38], [3.16, 6.47, 20.33], [2.56, 8.99, 21.09], [0.68, 12.16, 20.86], [-2.47, 5.77, 22.92], [-0.66, 2.63, 22.88], [0.06, 6.4, 24.01], [-3.11, 3.2, 23.79], [2.59, 7.15, 24.33], [0.76, 10.58, 23.98], [3.76, 7.35, 45.16], [0.5, 5.16, 45.16], [2.76, 5.07, 44.79], [-3.04, 5.73, 44.56], [1.51, 7.51, 44.87], [-5.44, 6.72, 44.73], [5.2, 5.37, 44.37], [1.28, 2.9, 44.37], [3.12, 9.58, 44.28], [-0.92, 7.17, 44.39], [-2.38, 9.32, 43.92], [0.24, 9.69, 43.97], [-1.05, 1.78, 43.94], [-0.96, 4.28, 43.72], [3.88, 4.61, 43.25], [0.42, 7.96, 43.3], [0.71, 1.44, 43.29], [-2.76, 4.56, 43.14], [3.55, 6.4, 42.63], [0.81, 6.18, 42.69], [-4.01, 7.59, 42.56], [-4.48, 4.82, 42.41], [2.41, 4.07, 42.17], [-0.06, 0.09, 42.18], [-2.02, 5.89, 41.98], [1.88, 8.5, 42.22], [-1.45, 10.72, 41.75], [-2.34, 3.35, 41.71], [-0.69, 8.22, 41.8], [0.32, 2.57, 41.81], [-2.68, 7.73, 40.58], [0.46, 11.38, 40.5], [3.51, 7.82, 40.58], [0.4, 4.66, 40.81], [-3.86, 4.97, 39.56], [3.36, 5.73, 39.58], [-4.79, 7.45, 39.57], [0.88, 6.7, 39.59], [-1.3, 5.25, 39.21], [1.18, 9.22, 39.21], [3.09, 3.21, 39.23], [5.57, 7.19, 39.21], [-2.44, 2.84, 38.72], [0.25, 3.17, 38.72], [-1.24, 8.09, 38.74], [-0.95, 10.77, 38.73], [-2.7, 4.6, 38.09], [0.52, 1.4, 38.09], [0.52, 7.82, 38.1], [3.73, 4.6, 38.1], [-2.96, 6.37, 37.46], [-5.65, 6.08, 37.46], [2.28, 7.56, 37.46], [1.97, 4.89, 37.45], [2.34, 10.38, 36.97], [-0.15, 6.42, 36.99], [4.4, 6.0, 36.98], [1.91, 2.05, 36.96], [-1.56, 4.24, 36.61], [-2.32, 9.92, 36.61], [-0.62, 1.76, 36.61], [0.15, 8.96, 36.62], [3.74, 7.82, 35.57], [0.52, 4.62, 35.56], [-2.71, 7.83, 35.55], [0.52, 11.05, 35.57], [2.59, 4.97, 34.5], [-3.08, 5.73, 34.52], [1.65, 7.45, 34.51], [-5.56, 6.7, 34.53], [5.14, 5.25, 34.14], [1.18, 2.78, 34.15], [3.09, 9.65, 34.16], [-0.87, 7.19, 34.15], [-2.44, 9.28, 33.66], [0.25, 9.61, 33.66], [-1.24, 1.65, 33.68], [-0.95, 4.33, 33.67], [3.74, 4.6, 33.02], [0.52, 7.85, 33.02], [0.52, 1.38, 33.04], [-2.71, 4.6, 33.03], [3.48, 6.37, 32.4], [0.79, 6.08, 32.39], [-4.16, 7.56, 32.4], [-4.47, 4.89, 32.39], [2.34, 3.94, 31.91], [6.29, 6.42, 31.93], [-2.04, 6.0, 31.92], [1.91, 8.49, 31.89], [-1.56, 10.68, 31.54], [-2.32, 3.48, 31.54], [-0.62, 8.2, 31.54], [0.15, 2.52, 31.56], [-2.72, 8.18, 30.61], [0.6, 11.11, 30.32], [3.77, 7.87, 30.54], [0.14, 4.65, 30.66], [-3.52, 4.78, 29.15], [2.91, 5.9, 29.46], [-4.79, 7.26, 29.68], [0.27, 6.32, 29.04], [-1.2, 4.69, 27.67], [0.51, 8.92, 29.08], [2.75, 3.3, 29.11], [5.51, 6.97, 29.28], [3.85, 8.91, 28.23], [0.12, 2.96, 28.92], [-1.79, 7.61, 28.17], [-1.39, 10.74, 28.62], [-2.97, 4.14, 27.45], [0.49, 1.25, 28.23], [0.07, 7.66, 27.73], [3.3, 4.74, 28.01], [-3.28, 5.79, 26.57], [-5.71, 5.87, 27.68], [1.85, 7.5, 27.18], [1.58, 4.88, 27.27], [1.74, 10.07, 26.98], [-0.33, 6.6, 26.05], [4.1, 6.17, 27.04], [-4.47, 8.26, 27.2], [-2.49, 3.48, 25.64], [3.69, 3.77, 26.37], [-0.53, 1.51, 26.65], [-0.45, 9.03, 26.51], [-2.57, 7.96, 25.73], [-0.56, 11.66, 25.81]], "relaxed_positions_A": [[3.93, 4.03, 6.68], [-0.71, 7.25, 6.68], [-0.12, 3.25, 7.61], [-3.1, 6.47, 7.61], [2.53, 2.61, 8.0], [0.69, 5.83, 8.0], [3.93, 5.73, 10.04], [-0.71, 8.95, 10.03], [-6.41, 6.42, 10.63], [3.18, 3.2, 10.63], [-3.91, 7.13, 11.35], [0.69, 3.91, 11.35], [3.91, 3.91, 13.2], [-0.69, 7.13, 13.2], [0.0, 3.22, 13.89], [-3.22, 6.44, 13.89], [2.53, 2.53, 14.57], [0.69, 5.76, 14.57], [3.91, 5.76, 16.42], [-0.69, 8.98, 16.42], [0.0, 0.0, 17.11], [3.22, 3.22, 17.11], [-3.91, 7.13, 17.8], [0.69, 3.91, 17.8], [3.93, 3.94, 19.63], [-0.67, 7.13, 19.65], [-0.02, 3.25, 20.34], [-3.17, 6.41, 20.33], [-3.91, 8.97, 20.93], [0.69, 5.76, 21.03], [3.85, 5.83, 22.92], [-0.74, 8.97, 23.04], [6.38, 6.54, 23.22], [3.05, 3.32, 23.35], [-4.04, 7.22, 24.0], [0.71, 3.93, 24.41], [-2.51, 4.03, 6.68], [-0.71, 0.81, 6.68], [-0.12, 9.69, 7.61], [3.34, 6.47, 7.61], [2.53, 9.05, 8.0], [-5.75, 5.83, 8.0], [-2.51, 5.73, 10.04], [-0.71, 2.51, 10.03], [0.03, 6.42, 10.63], [3.18, 9.64, 10.63], [2.53, 7.13, 11.35], [0.69, 10.35, 11.35], [-2.53, 3.91, 13.2], [-0.69, 0.69, 13.2], [0.0, 9.66, 13.89], [3.22, 6.44, 13.89], [2.53, 8.98, 14.57], [-5.76, 5.76, 14.57], [-2.53, 5.76, 16.42], [-0.69, 2.53, 16.42], [0.0, 6.44, 17.11], [-3.22, 3.22, 17.11], [2.53, 7.13, 17.8], [0.69, 10.35, 17.8], [-2.56, 3.88, 19.66], [-0.71, 0.72, 19.6], [-0.0, 9.62, 20.37], [3.2, 6.49, 20.34], [2.55, 9.01, 21.13], [0.69, 12.19, 20.89], [-2.5, 5.76, 22.91], [-0.66, 2.64, 22.93], [0.14, 6.4, 23.6], [-3.1, 3.22, 23.83], [2.55, 7.17, 24.4], [0.72, 10.57, 24.05], [3.79, 7.34, 45.22], [0.53, 5.14, 45.21], [2.78, 5.05, 44.84], [-3.01, 5.72, 44.62], [1.53, 7.5, 44.92], [-5.42, 6.71, 44.78], [5.23, 5.35, 44.43], [1.31, 2.88, 44.43], [3.15, 9.57, 44.34], [-0.9, 7.16, 44.44], [-2.35, 9.31, 43.98], [0.27, 9.67, 44.02], [-1.02, 1.77, 44.0], [-0.94, 4.27, 43.77], [3.91, 4.6, 43.3], [0.44, 7.94, 43.36], [0.74, 1.42, 43.35], [-2.74, 4.55, 43.19], [3.58, 6.38, 42.68], [0.84, 6.16, 42.75], [-3.98, 7.58, 42.61], [-4.46, 4.81, 42.46], [2.43, 4.06, 42.23], [-0.03, 0.08, 42.23], [-1.99, 5.88, 42.03], [1.9, 8.49, 42.27], [-1.42, 10.71, 41.8], [-2.31, 3.34, 41.77], [-0.67, 8.21, 41.85], [0.34, 2.56, 41.86], [-2.65, 7.71, 40.64], [0.49, 11.37, 40.55], [3.54, 7.81, 40.64], [0.42, 4.65, 40.86], [-3.83, 4.95, 39.62], [3.38, 5.72, 39.64], [-4.76, 7.44, 39.63], [0.91, 6.69, 39.65], [-1.28, 5.24, 39.26], [1.21, 9.21, 39.27], [3.11, 3.2, 39.28], [5.6, 7.17, 39.27], [-2.42, 2.83, 38.78], [0.27, 3.15, 38.78], [-1.21, 8.08, 38.8], [-0.93, 10.76, 38.79], [-2.68, 4.59, 38.14], [0.55, 1.39, 38.14], [0.55, 7.81, 38.16], [3.75, 4.59, 38.15], [-2.93, 6.35, 37.51], [-5.63, 6.07, 37.51], [2.3, 7.54, 37.52], [2.0, 4.87, 37.51], [2.37, 10.37, 37.03], [-0.12, 6.41, 37.05], [4.42, 5.98, 37.04], [1.93, 2.03, 37.01], [-1.54, 4.23, 36.66], [-2.3, 9.91, 36.66], [-0.6, 1.74, 36.66], [0.17, 8.95, 36.68], [3.76, 7.81, 35.62], [0.54, 4.6, 35.62], [-2.68, 7.82, 35.61], [0.54, 11.03, 35.62], [2.61, 4.95, 34.55], [-3.06, 5.72, 34.57], [1.68, 7.44, 34.56], [-5.53, 6.69, 34.58], [5.17, 5.24, 34.2], [1.21, 2.77, 34.2], [3.11, 9.64, 34.22], [-0.85, 7.17, 34.2], [-2.42, 9.27, 33.71], [0.27, 9.59, 33.71], [-1.21, 1.64, 33.73], [-0.93, 4.32, 33.72], [3.76, 4.59, 33.08], [0.55, 7.83, 33.08], [0.55, 1.37, 33.09], [-2.69, 4.59, 33.09], [3.51, 6.35, 32.45], [0.82, 6.07, 32.45], [-4.14, 7.54, 32.45], [-4.44, 4.87, 32.44], [2.37, 3.93, 31.96], [6.32, 6.41, 31.98], [-2.02, 5.98, 31.97], [1.93, 8.47, 31.95], [-1.54, 10.67, 31.6], [-2.3, 3.47, 31.6], [-0.6, 8.18, 31.6], [0.17, 2.51, 31.61], [-2.7, 8.13, 30.65], [0.59, 11.15, 30.34], [3.75, 7.89, 30.49], [0.24, 4.59, 30.61], [-3.57, 4.65, 29.23], [2.9, 5.85, 29.6], [-4.78, 7.18, 29.71], [0.25, 6.45, 29.28], [-1.2, 4.71, 27.95], [0.56, 9.02, 29.17], [2.67, 3.28, 29.23], [5.54, 6.91, 29.32], [3.92, 8.88, 28.21], [0.11, 2.84, 28.94], [-1.78, 7.75, 28.36], [-1.45, 10.71, 28.74], [-2.92, 4.14, 27.51], [0.52, 1.15, 28.24], [0.07, 7.72, 27.88], [3.25, 4.71, 28.13], [-3.22, 5.84, 26.77], [-5.72, 5.77, 27.73], [1.85, 7.5, 27.4], [1.52, 4.89, 27.46], [1.82, 10.04, 26.96], [-0.37, 6.6, 26.36], [4.05, 6.13, 27.15], [-4.45, 8.19, 27.24], [-2.4, 3.58, 25.69], [3.62, 3.72, 26.51], [-0.5, 1.38, 26.66], [-0.42, 9.08, 26.65], [-2.39, 7.95, 25.71], [-0.68, 11.59, 25.84]], "largest_force_eV_per_A": 0.072}, "notes_on_the_results": {"warnings": ["AgSbF₆'s bare levels, and so the dipole, are those of its partly filled plane, and may be far from a real surface's. So may the line-up, where the crystals hardly bond.", "The joined cell has rearranged, moving an atom of Ag in AgSbF₆ by 1.4 Å, and another search could end elsewhere.", "AgSbF₆ relaxed to a volume 6% under that of the measured structure from which it started."]}, "run_times": ["structure search with the learned potential PET-MAD and D3 (200 atoms): 1,251 s on 16 vCPUs (AMD EPYC).", "r²SCAN+rVV10 potentials and edges of a bulk crystal in our DFT code, 2 runs (12 to 32 atoms): 9 to 12 s each on 16 vCPUs (AMD EPYC, Intel Xeon).", "HSE06 band edges of a bulk crystal in our DFT code (12 atoms): 14 s on 16 vCPUs (AMD EPYC).", "HSE06 band edges of a bulk crystal in our DFT code (32 atoms): 10 s on 60 vCPUs (AMD EPYC).", "r²SCAN+rVV10 relaxation of a slab in our DFT code, 3 runs (72 to 200 atoms): 64 to 850 s each on 16 vCPUs (Intel Xeon).", "r²SCAN+rVV10 single point of a slab in our DFT code, 3 runs (72 to 200 atoms): 30 to 166 s each on 16 vCPUs (Intel Xeon)."]}